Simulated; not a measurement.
{"formula": "Bi2Te2S", "space_group": "R-3m", "property": "point defect", "of": {"defect": "Te vacancy"}, "method": {"name": "HSE06 supercell at one k-point, with the atoms held where r²SCAN+rVV10 left them after a search in PBEsol, and corrected for its size", "program": "VASP 6.6.1, with our DFT code for the band gap and the permittivities, and pydefect 0.10.1 for the correction", "known_error": "Seven anion vacancies' levels were 0.5 eV from measured ones on average."}, "notes": ["Charges from +2 to 0 were calculated, in a supercell of 50 atoms whose images lie 11.3 Å apart. There, at one mean-value k-point, away from Γ, VASP relaxed seven defect structures with PBEsol, and then, with r²SCAN+rVV10, the best at each charge that the defect held. A relaxation stops, often at its first step in the second functional, once it is predicted to gain under 4 meV more in the first or 8 meV in the second, and that gain is counted. One that runs out of steps may have up to 50 meV left. The size correction (after Kumagai and Oba) uses a static permittivity of 16 to 84 by axis.", "The remaining notes are on the crystal's structure and ground state.", "The ground state's two gaps alone don't show whether spin–orbit coupling has inverted the bands.", "Without spin–orbit coupling, the gap in r²SCAN+rVV10 of a compound of Pb, Bi or Po can be far wider than the real one, as it is in PbTe and Bi₂Te₃.", "With spin–orbit coupling a gap in r²SCAN+rVV10 is usually too narrow, unless the bands are inverted, so it needn't be nearer the real one than the gap without."], "caution": "Some of these results are doubtful; see the notes after them.", "values": {"host_band_gap_eV": 0.78}, "structure": {"cell": {"a": 4.256, "c": 30.538}, "sites": [["Bi", "6c", 0, 0, 0.3901], ["Te", "6c", 0, 0, 0.2185], ["S", "3a", 0, 0, 0]], "relaxed_in": "r²SCAN+rVV10", "starting_structure": "a measured one from the Crystallography Open Database"}, "ground_state": {"method": "r²SCAN+rVV10", "program": "our DFT code", "energy_above_hull_meV_per_atom": 0, "magnetic_order": "none"}, "notes_on_the_results": {"notes": ["VASP then ran HSE06 on three of the defect's structures and on the perfect cell, with the atoms held. Those are the states that were stable in r²SCAN or might become so, and the hybrid hasn't tested any other charge. The valence-band top is the perfect cell's highest level, moved by r²SCAN's step from its k-point to the true top, and the gap of 0.8 eV is HSE06's by our DFT code. These values leave out spin–orbit coupling, which narrows the ground state's gap by 0.41 eV.", "As the Fermi level rises through the gap, the defect's charge seems to go from +2 to 0. (+2/0) isn't settled: at a charge of +1, not every starting structure settled in the search for a distortion that traps its electron. Whatever that state's energy, the charges +2 and 0 cross 0.76 eV above the valence-band top and 0.02 eV below the conduction-band bottom. The charge of 0 may not be stable at all, since the state at a charge of +1 may lie lower. No negative state was found to be stable in the gap.", "Counting from the valence-band top, the study from r²SCAN+rVV10's energies, in the same gap, has (+2/0) at 0.58 eV.", "At a charge of +2, its 3 nearest Bi (at first 3.03 Å away) move about 0.2 Å outwards. At a charge of 0, its 3 nearest Bi (at first 3.03 Å away) move by up to 0.1 Å outwards and 0.3 Å inwards.", "No run was made at a negative charge, since the search stops where PBEsol shows no level of the defect's own for more electrons, so such a state isn't ruled out. Not every starting structure settled in the search for a distortion that traps an electron at a charge of +2, so a lower state at a charge of +1 may have been missed.", "These further numbers aren't settled. By HSE06's own states, at +2, +1 and 0, (+2/+1) lies 0.19 eV inside the conduction band.", "The remaining notes are on the crystal's structure and ground state.", "Learned potentials relaxed some other structures of this formula and put them higher, and DFT didn't calculate them, so one may still be lower."]}, "run_times": {"this_property": ["Our DFT code, r²SCAN single point, 2 runs (5 atoms): 3 s (64 k-points) and 5 s (338 k-points) on 4 vCPUs (AMD EPYC).", "Our DFT code, r²SCAN single point with band energies, 3 runs (5 atoms): from 3 s (169 k-points, bands at 3 k-points) to 6 s (169 k-points, bands at 88 k-points) on 4 vCPUs, summing to 14 s.", "Our DFT code, HSE06 single point with band energies (5 atoms, 100 k-points, bands at 3 k-points): 28 s on 16 vCPUs (AMD EPYC).", "Our DFT code, r²SCAN DFPT Γ-point phonons, permittivity and Born charges with their ground state (5 atoms, 338 k-points, further k-points of its own for the field's response): 2.3 min on 4 vCPUs (Intel Xeon 6975P-C).", "pydefect, finite-size charge corrections, 8 runs: 2 s each on 4 vCPUs (Intel Xeon), summing to 16 s.", "Its runs, timed or not, include those on the perfect crystal, and the semilocal search for the defect's structures."]}}